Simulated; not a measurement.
{"formula": "C15H11N5O", "space_group": "P-1", "property": "effective masses", "method": {"name": "r²SCAN+rVV10 without spin–orbit coupling or phonons, as the bare bands' conductivity masses, averaged over each edge's carriers at 300 K", "program": "The DFT code and BoltzTraP2 26.3.1", "known_error": "We have no test on crystals of molecules or on bands as narrow as its electrons', whose masses depend strongly on the functional, and whose real carriers often hop as small polarons."}, "notes": ["A carrier's mass is the harmonic mean over directions.", "The distance to the next band is the least at one k-point, among the states within 0.1 eV of the edge.", "A density-of-states mass gives the effective density of states at 300 K, and can lie under the conductivity mass where a band isn't parabolic.", "Values are capped at 50 mₑ. A heavier mass is only rough, and the interpolation's noise can make it far too light.", "Coordinates of k are in the reciprocal axes of the conventional cell.", "The remaining notes are on the crystal's structure and ground state.", "In a crystal of molecules, the gap in r²SCAN+rVV10 was typically 35 to 45% narrower than by G₀W₀ in our tests."], "values": {"electron_mass_mₑ": 11, "electron_masses_by_direction_mₑ": {"at 12° from the normal to the bc plane": 5.2, "at 4° from b": 14, "normal to the ab plane": "over 50"}, "electron_density_of_states_mass_mₑ": 7.6, "effective_density_of_conduction_states_at_300_K_per_cm3": 5.3e+20, "conduction_bottom_at": "zone-boundary point k = (−0.5, 0.5, 0.5)", "distance_to_the_next_conduction_band_eV": 0.17, "hole_mass_mₑ": 3.0, "hole_masses_by_direction_mₑ": {"at 3° from [110]": 1.1, "at 23° from a": 7.9, "normal to the ab plane": "over 50"}, "hole_density_of_states_mass_mₑ": 4.4, "effective_density_of_valence_states_at_300_K_per_cm3": 2.3e+20, "valence_top_at": "zone-boundary point k = (0.5, 0, 0)", "distance_to_the_next_valence_band_eV": 0.24}, "structure": {"cell": {"a": 5.66, "b": 9.916, "c": 11.371, "alpha": 89.61, "beta": 101.1, "gamma": 103.12}, "sites": [["C", "2i", 0.01, 0.151, 0.1337], ["C", "2i", 0.0547, 0.667, 0.439], ["C", "2i", 0.0939, 0.8762, 0.6099], ["C", "2i", 0.1204, 0.9936, 0.6985], ["C", "2i", 0.122, 0.2277, 0.4188], ["C", "2i", 0.1406, 0.3323, 0.5032], ["C", "2i", 0.1835, 0.365, 0.9584], ["C", "2i", 0.2012, 0.1559, 0.0731], ["C", "2i", 0.2707, 0.7702, 0.468], ["C", "2i", 0.2745, 0.454, 0.872], ["C", "2i", 0.2814, 0.2507, 0.9832], ["C", "2i", 0.2912, 0.873, 0.5543], ["C", "2i", 0.4404, 0.6918, 0.1608], ["C", "2i", 0.4622, 0.427, 0.8131], ["C", "2i", 0.4684, 0.2235, 0.9229], ["H", "2i", 0.0412, 0.5843, 0.3743], ["H", "2i", 0.0452, 0.387, 0.0046], ["H", "2i", 0.0548, 0.0806, 0.6549], ["H", "2i", 0.1245, 0.7871, 0.8685], ["H", "2i", 0.2751, 0.2294, 0.374], ["H", "2i", 0.3077, 0.414, 0.5233], ["H", "2i", 0.3144, 0.0302, 0.7415], ["H", "2i", 0.3013, 0.7153, 0.2057], ["H", "2i", 0.4258, 0.7696, 0.425], ["H", "2i", 0.4626, 0.9506, 0.5808], ["H", "2i", 0.4653, 0.8697, 0.0554], ["O", "2i", 0.3642, 0.6133, 0.7502], ["N", "2i", 0.0245, 0.0476, 0.2093], ["N", "2i", 0.2138, 0.9899, 0.1985], ["N", "2i", 0.2163, 0.5699, 0.832], ["N", "2i", 0.3198, 0.055, 0.1157], ["N", "2i", 0.4851, 0.4734, 0.2616]], "relaxed_in": "r²SCAN+rVV10", "starting_structure": "a measured one from the Crystallography Open Database"}, "ground_state": {"method": "r²SCAN+rVV10", "program": "dft", "energy_above_hull_meV_per_atom": 336, "magnetic_order": "none"}, "notes_on_the_results": {"notes": ["Electrons, whose edge lies at the zone-boundary point k = (−0.5, 0.5, 0.5): 5.19 mₑ at 12° from the normal to the bc plane, 14.5 at 4° from b and 4200 normal to the ab plane, with a harmonic mean of 11.5. Their density-of-states mass, with all bands and valleys, is 7.62 mₑ. At the edge's own wavevector, the next band lies 0.27 eV higher. Among the states within 0.1 eV of the edge, that vertical distance falls to about 0.17 eV.", "Holes, whose edge lies at the zone-boundary point k = (0.5, 0, 0): 1.15 mₑ at 3° from [110], 7.93 at 23° from a and 240 normal to the ab plane, with a harmonic mean of 2.99. Their density-of-states mass, with all bands and valleys, is 4.36 mₑ. At the edge's own wavevector, the next band lies 0.40 eV lower. Among the states within 0.1 eV of the edge, that vertical distance falls to about 0.24 eV."]}, "run_times": {"this_property": ["r²SCAN+rVV10 single point with band energies, 6 runs (64 atoms, 16 k-points): from 4 s (bands at 1 k-point) to 2.1 min (bands at 320 k-points) on 16 vCPUs, summing to 6.8 min.", "BoltzTraP2, band interpolation and Boltzmann transport (64 atoms, 5 bands, 584 irreducible k-points): 5 s on 4 vCPUs (AMD EPYC).", "Together these used 1.8 vCPU-hours."]}}